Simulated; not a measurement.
{"formula": "C20H44N4NiO4P2S4", "space_group": "P-1", "property": "refractive index and optical absorption", "method": {"name": "r²SCAN+rVV10 by independent particles, moved to HSE06's gap, without excitons, local fields, phonons or spin–orbit coupling", "program": "dft"}, "notes": ["The onsets rest on HSE06's gap, which is too narrow in such crystals, and leave out excitons, which lower a real edge and so take back much of that error, or reverse it. In our two tests, that gap lay 0.3 and 0.4 eV above the measured edge of absorption.", "Coordinates of k are in the reciprocal axes of the conventional cell."], "caution": "Some of these results are doubtful; see the notes after them.", "values": {"refractive_index_at_long_wavelengths": 1.63, "electronic_permittivity": 2.64, "refractive_index_at_589_nm": 1.65, "refractive_index_at_589_nm_by_polarisation": {"at 33° from c": 1.56, "at 45° from b": 1.66, "at 46° from b": 1.72}, "birefringence_at_long_wavelengths": 0.145, "birefringence_at_589_nm": 0.163, "abbe_number": 40, "onset_of_direct_absorption_at_1_per_μm_eV": 5.02, "onset_above_band_gap_eV": 1.17, "onset_of_direct_absorption_at_10_per_μm_eV": 5.07, "direct_absorption_at_589_nm_per_μm": 0, "efficiency_of_an_ideal_solar_cell_0.5_μm_thick_by_direct_absorption_percent": 0.0}, "structure": {"cell": {"a": 8.687, "b": 9.733, "c": 10.419, "alpha": 102.92, "beta": 107.66, "gamma": 102.82}, "sites": [["N", "2i", 0.2023, 0.007, 0.1425], ["N", "2i", 0.2526, 0.8008, 0.2166], ["H", "2i", 0.0161, 0.8801, 0.5382], ["H", "2i", 0.0372, 0.3614, 0.7732], ["H", "2i", 0.0245, 0.0193, 0.3182], ["H", "2i", 0.0464, 0.825, 0.6926], ["H", "2i", 0.0326, 0.4855, 0.2523], ["H", "2i", 0.1338, 0.6617, 0.385], ["H", "2i", 0.1385, 0.5837, 0.0855], ["H", "2i", 0.1423, 0.4316, 0.4773], ["H", "2i", 0.2005, 0.3721, 0.6286], ["H", "2i", 0.2638, 0.6937, 0.9416], ["H", "2i", 0.2638, 0.6386, 0.768], ["H", "2i", 0.2994, 0.1827, 0.5066], ["H", "2i", 0.2692, 0.0747, 0.899], ["H", "2i", 0.3231, 0.4795, 0.2439], ["H", "2i", 0.3602, 0.87, 0.2995], ["H", "2i", 0.3596, 0.4601, 0.5741], ["H", "2i", 0.3722, 0.5663, 0.8976], ["H", "2i", 0.3437, 0.2609, 0.9037], ["H", "2i", 0.4206, 0.6565, 0.3731], ["H", "2i", 0.4477, 0.6249, 0.2075], ["H", "2i", 0.4485, 0.1323, 0.8536], ["H", "2i", 0.465, 0.8888, 0.9011], ["Ni", "1a", 0, 0, 0], ["C", "2i", 0.0337, 0.13, 0.3786], ["C", "2i", 0.0742, 0.605, 0.2708], ["C", "2i", 0.1643, 0.8625, 0.1328], ["C", "2i", 0.2006, 0.6417, 0.1997], ["C", "2i", 0.2152, 0.2331, 0.4452], ["C", "2i", 0.231, 0.3837, 0.5367], ["C", "2i", 0.3401, 0.6648, 0.88], ["C", "2i", 0.358, 0.5981, 0.2593], ["C", "2i", 0.3833, 0.1663, 0.9239], ["C", "2i", 0.5004, 0.2075, 0.0767], ["P", "2i", 0.3591, 0.1544, 0.2586], ["O", "2i", 0.2769, 0.2603, 0.3343], ["O", "2i", 0.4091, 0.2533, 0.1676], ["S", "2i", 0.025, 0.2324, 0.0086], ["S", "2i", 0.4539, 0.8894, 0.6167]], "relaxed_in": "r²SCAN+rVV10", "starting_structure": "a measured one from the Crystallography Open Database"}, "ground_state": {"method": "r²SCAN+rVV10", "program": "dft", "energy_above_hull_meV_per_atom": 119, "magnetic_order": "none"}, "notes_on_the_results": {"notes": ["The shift to HSE06's gap, of 1.99 eV, is probably set by d or f levels. It would then be false for the other transitions, and this spectrum far from the real one.", "Every transition is moved up by 1.99 eV, which makes the least direct gap 3.85 eV, as in HSE06. That is also its band gap.", "The transition across r²SCAN+rVV10's least direct gap, at the zone-boundary point k = (0, 0, 0.5), is forbidden or nearly so: its Kane energy 2|p|²/m is under 0.01 eV. The first transition at that point whose mean Kane energy is 1 eV or more lies 2.15 eV higher.", "Direct absorption that is under 1 per μm, but can still matter in a thick piece, begins at the least direct gap of 3.85 eV.", "Some polarisation reaches 1 per μm at 4.07 eV, but from 4.12 to 5.00 eV none does, and only at 5.24 eV do they all. The first polarisation lies at 12° from b and the last at 36° from b, 48° apart. In between, the strongest absorption falls back to 0.00 per μm, at 4.27 eV.", "Up to 11 eV, the mean ε₂, smoothed by 0.1 eV, has peaks of 1.4 at 5.3 eV, 1.8 at 6.0 eV, 2.0 at 6.8 eV and 1.9 at 7.5 eV.", "The shift exceeds the gap that it corrects, so the strength of the absorption near the edge is uncertain.", "A weaker band lies below the main absorption, and the onset at 1 per μm may be either's.", "If this gap lies between the filled and the empty d levels of Ni, HSE06 may overstate it, since in pyrite it sets such levels over 1 eV farther apart than GW does (Zhang and Jiang, 2021, Front. Chem. 9, 747972). The onsets would then be too high, and the index too low.", "The remaining notes are on the crystal's structure and ground state.", "Its volume ends 6% smaller than in the measured structure from which it began. The calculation leaves out thermal and zero-point expansion.", "In our tests on crystals of molecules, so narrow a gap in r²SCAN+rVV10 was typically 40 to 50% narrower than HSE06's."], "on_the_method": {"known_error": "In our test on pyrite, in which so large a shift was set by d levels, this method put the edge of absorption over 1 eV too high."}}, "run_times": {"this_property": ["HSE06 single point with band energies (79 atoms, 12 k-points, bands at 4 k-points): 71 s on 32 vCPUs (Intel Xeon).", "r²SCAN+rVV10 single point with independent-particle optics (79 atoms, 36 k-points, 304 bands, k·p interpolation between the k-points): 2.4 min on 16 vCPUs (Intel Xeon).", "r²SCAN+rVV10 single point with independent-particle optics (79 atoms, 36 k-points, 1 k-point for the optics, 107 empty bands): 99 s on 16 vCPUs (Intel Xeon).", "Together these used 1.7 vCPU-hours."]}}